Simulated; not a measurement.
{"formula": "BaSr5Zn4", "space_group": "P4/mmm", "property": "electric field gradients and quadrupole couplings", "method": {"name": "r²SCAN", "program": "dft", "known_error": "In our tests on 74 crystals, none a known magnet or with a U, 83 quadrupole couplings lay typically 10% from the measured ones, but small ones can be far off, and in four salts with nearly degenerate d orbitals Fe's Mössbauer splittings were mostly 1.6 to 3 times too large."}, "caution": "Some of these results are doubtful; see the notes after them.", "structure": {"cell": {"a": 3.942, "c": 22.458}, "sites": [["Ba", "1a", 0, 0, 0], ["Sr", "1d", 0.5, 0.5, 0.5], ["Sr", "2h", 0.5, 0.5, 0.1596], ["Sr", "2h", 0.5, 0.5, 0.3288], ["Zn", "2g", 0, 0, 0.2414], ["Zn", "2g", 0, 0, 0.4153]], "relaxed_in": "r²SCAN", "starting_structure": "a calculated one from the Alexandria database"}, "values": {"sites": null}, "ground_state": {"method": "r²SCAN", "program": "dft", "energy_above_hull_meV_per_atom": 38, "magnetic_order": "ferromagnetic", "kind_of_order_is_decided_in_this_method": false}, "notes_on_the_results": {"notes": ["The run for the nuclei lost most of the crystal's weak moments, so its values aren't those of the magnetic state.", "The gradients are for atoms at rest. Vzz is the tensor's principal value of largest size, in 10²¹ V/m², and η its asymmetry. C_Q is the size of eQVzz/h, for ⁶⁷Zn, which has spin 5/2 and Q = +122 mb (Stone, IAEA, INDC(NDS)-0833, 2021). A site's number counts its element's sites in the structure's order. None is given as a value, since a gradient at Zn didn't settle.", "At Zn1, Vzz = +0.86 along c and η = 0, so ⁶⁷Zn has C_Q = 2.54 MHz and its highest NQR line at 0.763 MHz.", "The gradient at Zn2 didn't settle, since its Vzz of about −0.07 changes by 0.06 on a coarser mesh of k-points.", "Vzz at other sites: Ba −8.84, Sr1 +0.88, Sr2 −0.56, Sr3 +0.45.", "At another element's site that isn't called unsure, a coarser mesh of k-points may change the gradient by up to a quarter, or by 0.04 × 10²¹ V/m² where it is small.", "The remaining notes are on the crystal's structure and ground state.", "The magnetic order is undecided, since the lowest states are too close to rank with confidence. DFT often gives a metal weak moments that the real one lacks, so this one's may not be real."]}, "run_times": {"this_property": ["r²SCAN single point with electric field gradients, 2 runs (10 atoms, spin-polarised): 58 s (512 k-points) and 73 s (1,156 k-points) on 16 vCPUs (AMD EPYC)."]}}